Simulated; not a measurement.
{"formula": "Y3GaN2", "space_group": "P6_3/mmc", "property": "orbital make-up of the electronic states", "method": {"name": "r²SCAN, with Löwdin's projections of the states", "program": "our DFT code", "known_error": "In our tests on 61 crystals, our DFT code and VASP agreed within 0.05 eV on a centre and 1 point on a share nine times in ten, but another choice of orbitals often changes a share by 10 to 60% of itself, and typically moves a centre by 0.1 eV, or by 0.3 for an early metal's d and 0.7 for a metal's p."}, "notes": ["Our DFT code projects the states on free atoms' orbitals, made orthogonal by Löwdin's method, and our own script averages over energy, so counts and shares are approximate.", "A shell's centre is the mean energy of the middle 80% of its filled states, over all its element's atoms, and its marks are the means around their 10% and 90% points. Its count includes its share of the bonds, so a formally empty shell has one too.", "What a shell has below the lowest energy that is counted, as in the 2s bands of N, O and F, is left out, so its count can be short.", "Energies are from the Fermi level, and states are counted down to −12 eV, or −17 for Ga 4s. A shell may have gaps between its marks, so its centre is a mean and needn't be a level. Weight in a distant band can pull a mark far out, and the centre too.", "Densities of states are of both spins, and are converged to about 5%, except beside narrow peaks and in dips. Those at the Fermi level are averaged over about 0.1 eV, so beside a steep edge they take in its tail.", "The rest of the states lies in shells that aren't named, such as most elements' outer s, or in no orbital, as between the atoms. Most metals' empty p shells aren't projected on, so their neighbours' counts and shares take in part of that weight.", "The d shell of Y is wide enough to take in part of the neighbours' states, so its weight in the filled states and at the Fermi level can be too high."], "structure": {"cell": {"a": 3.491, "c": 20.504}, "sites": [["Y", "2a", 0, 0, 0], ["Y", "4f", "1/3", "2/3", 0.1339], ["Ga", "2b", 0, 0, 0.25], ["N", "4f", "1/3", "2/3", 0.5705]], "relaxed_in": "r²SCAN", "starting_structure": "a calculated one from the Open Quantum Materials Database"}, "values": {"filled_shells": {"Y 4d": {"electrons_per_atom": 1.6, "centre_eV": -2.74, "lower_mark_eV": -4.8, "upper_mark_eV": -0.4}, "Ga 4s": {"electrons_per_atom": 1.3, "centre_eV": -5.49, "lower_mark_eV": -7.2, "upper_mark_eV": -3.1}, "Ga 4p": {"electrons_per_atom": 2.2, "centre_eV": -1.27, "lower_mark_eV": -4.8, "upper_mark_eV": -0.4}, "N 2p": {"electrons_per_atom": 4.1, "centre_eV": -3.37, "lower_mark_eV": -4.4, "upper_mark_eV": -2.7}}, "states_at_the_fermi_level_per_eV_per_atom": 0.33, "mean_states_per_eV_per_atom_in_ranges_from_the_fermi_level": {"−1.5 to 0 eV": 0.4, "−0.3 to 0 eV": 0.32, "0 to 0.3 eV": 0.31, "0 to 1.5 eV": 0.32}, "shares_at_the_fermi_level_percent": {"Y 4d": 71, "Ga 4p": 22, "N 2p": 3, "Ga 4s": 2, "the rest": 3}, "states_at_the_fermi_level_per_eV_per_atom_of_its_element": {"Y 4d": 0.46, "Ga 4s": 0.032, "Ga 4p": 0.43, "N 2p": 0.031}}, "ground_state": {"method": "r²SCAN", "program": "our DFT code", "energy_above_hull_meV_per_atom": 117, "magnetic_order": "none"}, "notes_on_the_results": {"notes": ["Within 1.5 eV of the Fermi level the density of states, per eV and atom and averaged over about 0.1 eV, is highest (0.82) at −0.60 eV. It stays above half of that from −1.08 to −0.48 eV. Within 1.5 eV of the Fermi level it is lowest (0.19) at the lower end of that range."]}, "run_times": {"this_property": ["Our DFT code, r²SCAN single point with density of states (12 atoms, 432 k-points, 1,936-point k-mesh for the density of states): 16 s on 16 vCPUs (AMD EPYC)."]}}